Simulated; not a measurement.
{"formula": "TiCu2P", "space_group": "I4_1/amd", "property": "core-level shift in X-ray photoemission", "of": {"line": "P 2p", "reference": "CoP, in space group 62"}, "method": {"name": "r²SCAN without spin–orbit coupling, with a core electron lifted to the Fermi level on one atom in a supercell of 144 atoms, and the valence electrons relaxed (ΔSCF). Our own script subtracts the reference crystal's result", "program": "VASP 6.6.1", "known_error": "In our tests on 43 lines of metals it missed the measured shifts by 0.3 eV on average, and Pd's and Pt's in intermetallics were about 0.6 too high."}, "notes": ["A positive shift is a higher binding energy than the reference's. The initial-state part is from the level's depth in the ground state, and the screening part is positive where the hole is screened less well than in the reference. Satellites, vibrations and surfaces are left out.", "The level's depth is from the crystal's own cell, and the screening part from two runs of the supercell with the same settings, with the hole and without. There the hole's atom is a species of its own, and the others may have softer PAW files.", "The reference was calculated at its measured structure."], "values": {"binding_energy_from_the_fermi_level_eV": 128.93, "binding_energy_shift_eV": -0.57, "initial_state_part_eV": -0.78, "screening_part_eV": 0.21, "counted_from": "the Fermi level", "reference_counted_from": "the Fermi level"}, "structure": {"origin_choice": 2, "cell": {"a": 3.499, "c": 33.213}, "sites": [["Ti", "8e", 0, 0.25, 0.097], ["Cu", "8e", 0, 0.25, 0.2797], ["Cu", "8e", 0, 0.25, 0.7773], ["P", "8e", 0, 0.25, 0.172]], "relaxed_in": "r²SCAN", "starting_structure": "a calculated one from the Materials Project"}, "ground_state": {"method": "r²SCAN", "program": "our DFT code", "energy_above_hull_meV_per_atom": 27, "magnetic_order": "none"}, "run_times": {"this_property": ["VASP, r²SCAN ground state with its core levels, 2 runs: 2.0 min (8 atoms, 924 k-points) and 2.9 min (16 atoms, 400 k-points) on 16 vCPUs.", "VASP, r²SCAN ΔSCF core-level binding energy from a ground state and a core-hole run, 2 runs (3×3×3 k-mesh): 20 min (64 atoms) and 2.2 h (144 atoms) on 16 vCPUs (Intel Xeon).", "Together these used 42 vCPU-hours.", "Its runs, timed or not, include those on its reference."]}}